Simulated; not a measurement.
{"formula": "HgC4N3H5Cl2", "space_group": "P2_1/m", "property": "Seebeck coefficient against doping and temperature", "of": {"carriers": "holes"}, "method": {"name": "Boltzmann equation at a constant relaxation time, on HSE06's bands with spin–orbit coupling, as our own script fitted them to its levels and r²SCAN's", "program": "The DFT code and BoltzTraP2 26.3.1", "known_error": "In our only tests with gaps over 1 eV in r²SCAN, on three oxides and TiCoSb, whose gaps reach 2.2 eV, it fell short of all 14 measured coefficients, typically by a third."}, "notes": ["BoltzTraP2 interpolated the bands from 404 k-points that symmetry leaves distinct, and misses further points near the edges by about 4 meV.", "Each mass is that of one parabolic band with as many holes and the same conductivity or Seebeck coefficient.", "The values without an axis are for grains of all orientations side by side. In so low a symmetry the axes are the conductivity's principal ones, which are found anew at each doping and temperature.", "While one sign of carrier conducts, the coefficient depends on how the relaxation time changes with energy, and not on its length. The second set of values has scattering in proportion to the density of states, which in doped crystals missed measurements by more, nearly always falling short, and sometimes had the wrong sign.", "Doping only moves the Fermi level in the static crystal's bands, which is crude at 10²¹ per cm³. Phonon drag and polarons are left out, and whether the crystal can be so doped or so heated isn't calculated.", "The remaining notes are on the crystal's structure and ground state.", "The gap in r²SCAN+rVV10 is typically 20 to 30% too narrow, by our tests."], "caution": "Some of these results are doubtful; see the notes after them.", "values": {"net_doping_per_cm3": [1e+18, 1e+19, 1e+20, 1e+21], "seebeck_coefficient_microvolt_per_K": {"300 K": [743, 544, 345, 145], "600 K": [798, 599, 401, 203], "900 K": [831, 633, 434, 236]}, "seebeck_coefficient_with_scattering_by_density_of_states_microvolt_per_K": {"300 K": [728, 529, 330, 120], "600 K": [775, 576, 378, 180], "900 K": [828, 630, 432, 239]}, "seebeck_coefficient_by_axis_microvolt_per_K": {"best conducting": {"300 K": [733, 535, 336, 132], "600 K": [776, 577, 378, 177], "900 K": [797, 599, 400, 199]}, "second": {"300 K": [739, 541, 342, 226], "600 K": [885, 686, 488, 284], "900 K": [909, 711, 512, 310]}, "third": {"300 K": [824, 626, 428, 135], "600 K": [788, 589, 391, 192], "900 K": [820, 622, 424, 226]}}, "conductivity_over_relaxation_time_1e18_per_ohm_m_s": {"300 K": [0.0092, 0.092, 0.92, 9.5], "600 K": [0.0085, 0.085, 0.85, 8.3], "900 K": [0.0075, 0.075, 0.75, 7.2]}, "conductivity_over_relaxation_time_by_axis_1e18_per_ohm_m_s": {"best conducting": {"300 K": [0.022, 0.22, 2.2, 22], "600 K": [0.018, 0.18, 1.8, 17], "900 K": [0.014, 0.14, 1.4, 13]}, "second": {"300 K": [0.0029, 0.029, 0.29, 3.7], "600 K": [0.0049, 0.049, 0.5, 5.6], "900 K": [0.0064, 0.064, 0.65, 6.9]}, "third": {"300 K": [0.0026, 0.026, 0.27, 3.0], "600 K": [0.0026, 0.025, 0.25, 2.4], "900 K": [0.0021, 0.021, 0.21, 2.0]}}, "fermi_level_below_the_valence_band_top_eV": {"300 K": [-0.17, -0.11, -0.05, 0.03], "600 K": [-0.38, -0.26, -0.14, 0.0], "900 K": [-0.6, -0.43, -0.25, -0.05]}, "conductivity_mass_in_electron_masses": {"300 K": [3.1, 3.1, 3.0, 3.0], "600 K": [3.3, 3.3, 3.3, 3.4], "900 K": [3.7, 3.7, 3.8, 3.9]}, "seebeck_mass_in_electron_masses": {"300 K": [6.9, 6.9, 6.8, 5.8], "600 K": [5.3, 5.3, 5.2, 4.9], "900 K": [4.6, 4.6, 4.5, 4.4]}, "highest_power_factor_over_relaxation_time_1e10_W_per_m_K2_s": {"300 K": 20, "600 K": 34, "900 K": 40}, "doping_at_that_power_factor_per_cm3": {"300 K": 7e+20, "600 K": 1e+21, "900 K": 1e+21}, "seebeck_coefficient_at_that_power_factor_microvolt_per_K": {"300 K": 172, "600 K": 203, "900 K": 236}, "gap_of_these_bands_eV": 3.74}, "structure": {"cell": {"a": 3.756, "b": 13.801, "c": 7.025, "beta": 96.64}, "sites": [["Hg", "2a", 0, 0, 0], ["C", "2e", 0.0674, 0.25, 0.083], ["C", "2e", 0.8635, 0.25, 0.4391], ["C", "4f", 0.0861, 0.6646, 0.6581], ["N", "2e", 0.1791, 0.25, 0.9094], ["N", "4f", 0.012, 0.1636, 0.1656], ["H", "2e", 0.7842, 0.25, 0.582], ["H", "4f", 0.128, 0.5946, 0.5943], ["H", "4f", 0.2663, 0.1872, 0.8559], ["Cl", "4f", 0.4781, 0.555, 0.2532]], "relaxed_in": "r²SCAN+rVV10", "starting_structure": "a measured one from the Crystallography Open Database"}, "ground_state": {"method": "r²SCAN+rVV10", "program": "dft", "energy_above_hull_meV_per_atom": 184, "magnetic_order": "none"}, "notes_on_the_results": {"notes": ["The bands are r²SCAN's, corrected by a fit to HSE06's own levels at 48 k-points. Near the edges the fit misses a point that is left out of it by about 20 meV, on average.", "The bands have a gap of 3.74 eV, against a gap of 2.85 eV in r²SCAN with spin–orbit coupling.", "Within 0.3 eV of their top, the valence bands have maxima at the zone-boundary point k = (0.5, 0, 0) (one valley), at the zone-boundary point k = (0.5, 0.5, 0) (one valley, 0.01 eV lower), at Γ (one valley, 0.06 eV lower), at Γ (one valley, 0.07 eV lower) and further off at other points. Here k is in the reciprocal axes of the conventional cell. Near the valence band's top the fit misses one of HSE06's own levels by 76 meV, so a valley there may be only the fit's, and the holes' masses and coefficients may be well off. Valleys with a barrier of under 15 meV between them count as one.", "The highest power factor is sought among the dopings of 10¹⁷ to 10²¹ per cm³ that give the coefficient the carriers' own sign, and leave the Fermi level within 0.5 eV of the gap. At 600 and 900 K it is still rising at one of those limits."]}, "run_times": {"this_property": ["r²SCAN single point (30 atoms, 36 k-points): 15 s on 4 vCPUs (AMD EPYC).", "r²SCAN single point (30 atoms, 112 k-points): 12 s on 16 vCPUs (AMD EPYC).", "r²SCAN single point with band energies (30 atoms, 36 k-points, bands at 73 k-points): 17 s on 16 vCPUs (AMD EPYC).", "r²SCAN single point with band energies (30 atoms, 36 k-points, bands at 5 k-points): 16 s on 4 vCPUs (AMD EPYC).", "r²SCAN+SOC single point with band energies, 9 runs (30 atoms, 36 k-points): from 20 s (bands at 6 k-points) to 67 s (bands at 98 k-points) on 16 vCPUs (AMD EPYC), summing to 6.3 min.", "Gaussian-process model of a hybrid's correction to the bands, 4 runs: 2 to 3 s each on 4 vCPUs (Intel Xeon), summing to 9 s.", "HSE06+SOC single point with band energies, 3 runs (30 atoms, 10 k-points, light settings): from 1.7 min (bands at 12 k-points) to 2.5 min (bands at 18 k-points) on 16 vCPUs (AMD EPYC), summing to 6.0 min.", "BoltzTraP2, band interpolation and Boltzmann transport (30 atoms, 10 bands, 404 irreducible k-points): 4 s on 4 vCPUs (Intel Xeon).", "BoltzTraP2, band interpolation and search for valleys (30 atoms, 10 bands, 404 irreducible k-points): 3 s on 4 vCPUs (Intel Xeon).", "Together these used 3.5 vCPU-hours."]}}